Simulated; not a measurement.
{"formula": "Ce3NiGe2", "space_group": "Pnma", "property": "magnetic ground state among collinear orders", "method": {"name": "r²SCAN", "program": "dft", "known_error": "On compounds of Ce, Yb and the actinides in our tests, it told rightly whether a magnet has a net moment or is an antiferromagnet in 29 of 41, and gave moments to 30 of 43 that have no magnetic order. Its competing phases and elements may have used any of our builds. Put on one zero, their energies agreed within 0.13 meV per atom in nine of ten, but about one magnetic run in fifty ended in another state."}, "notes": ["The moments are spins alone, and a site's is that within a sphere whose radius is about 0.4 of its atom's shortest bond.", "A label such as Ce1 counts that element's sites, in the structure's order.", "The polarisation is averaged over about 0.1 eV.", "Moments that are too large can reverse the polarisation's sign, as they do in iron.", "r²SCAN leaves the 4f electron of trivalent Ce at the Fermi level, which can make an insulator a metal. A partly filled 4f shell has several states in r²SCAN, and a calculation can end in one that is up to 0.1 eV per atom above the lowest.", "In our tests r²SCAN made most magnetic metals' net moments too large, a few by over half. A weak moment can be several times too large, and even a large one may not be real.", "The moment on Ce is the spin alone, without the orbital moment, which opposes the spin and is usually larger."], "caution": "Some of these results are doubtful; see the notes after them.", "structure": {"cell": {"a": 11.859, "b": 4.259, "c": 11.662}, "sites": [["Ce", "4c", 0.0552, 0.25, 0.1266], ["Ce", "4c", 0.2166, 0.25, 0.8032], ["Ce", "4c", 0.3814, 0.25, 0.0563], ["Ni", "4c", 0.1273, 0.25, 0.3688], ["Ge", "4c", 0.3014, 0.25, 0.4965], ["Ge", "4c", 0.4754, 0.25, 0.8144]], "relaxed_in": "r²SCAN", "starting_structure": "a calculated one from the Materials Project"}, "values": {"magnetic_order": "ferromagnetic", "kind_of_order_is_decided_in_this_method": true, "net_moment_μB_per_formula_unit": 3.94, "magnetisation_T": 0.31, "site_moments_μB": {"Ce1": 1.06, "Ce2": 1.04, "Ce3": 0.95, "Ni": -0.17, "Ge1": -0.03, "Ge2": -0.04}, "spin_polarisation_at_fermi_level_percent": 89, "list_of_orders": [{"order": "parallel spins", "energy_meV_per_magnetic_atom": 0}, {"order": "spins opposed in all of the Ce2–Ce3 pairs at 3.54 Å, all of the Ce3–Ce3 pairs at 3.76 Å and none of the Ce2–Ce3 pairs at 3.77 Å (0.1 μB on Ni)", "energy_meV_per_magnetic_atom": 16.6}, {"order": "spins opposed in none of the Ce2–Ce3 pairs at 3.54 Å, all of the Ce3–Ce3 pairs at 3.76 Å and none of the Ce2–Ce3 pairs at 3.77 Å (0.1 μB on Ni)", "energy_meV_per_magnetic_atom": 18.5}]}, "ground_state": {"method": "r²SCAN", "program": "dft", "energy_above_hull_meV_per_atom": 0}, "notes_on_the_results": {"notes": ["By their coarse meshes of k-points, the list's energies can be several meV off.", "This is the lowest state found from 52 collinear starts. The list's distances and energies, per Ce, are from rougher runs with fewer k-points, on the structure relaxed from parallel spins. With the two compared states relaxed and with the full k-points, the best other state lies 14.9 meV per Ce higher. The list leaves out further states, from +21 up."]}}